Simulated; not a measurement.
{"formula": "V3Mn2Fe", "space_group": "P4/mmm", "property": "optical response and colour of a metal", "method": {"name": "r²SCAN", "program": "dft", "known_error": "In our tests on 21 metals, its reflectance near 633 nm missed the measured one by 4 percentage points in the median, but by 19 to 28 in copper, TiN and AuAl₂, and in an earlier test by 38 in VN."}, "notes": ["The spectrum is that of independent particles, without local fields or spin–orbit coupling. The free electrons' damping isn't calculated, but taken as 0.1 eV. The transitions between bands are smeared by 0.1 eV, and their lifetimes, which would smooth peaks and dips, are left out.", "A reflectance is a flat surface's at normal incidence, and the colour is that of its mirror reflection in daylight. They and ε are means over polarisations. The film is free-standing and has that mean ε, and the sunlight is AM1.5G. The sphere is far smaller than the wavelength, and a value for a range is a mean over photon energy. The dip is the lowest clear local minimum from 390 to 750 nm, and its place is only rough.", "These are the figures of the magnetic order that is given, and can change much with that order. The plasma energy and colour can be far off if the moments are false.", "The lowest plasmon is taken as the first energy at which ε₁ rises through zero with an ε₂ under 2, or under 5 if that zero is sharp. The strongest peak of energy loss can lie far higher. Over 8 eV ε₁ often grazes zero, so the plasmon can be many eV wide, and another zero could have counted. Its energy hasn't been tested against measurement.", "The remaining notes are on the crystal's structure and ground state.", "r²SCAN puts the magnetic metals Cr, Fe and Co too low in energy beside many of their compounds, so one that has been made can seem unstable, most of all where that element is among its competing phases.", "r²SCAN can give a metal moments that are too large, or that the real one lacks, and can choose the wrong order.", "r²SCAN's large moments on V made several metals' volumes over 5% too large in our tests."], "values": {"unscreened_plasma_energy_of_free_electrons_eV": 4.62, "polarisation_of_plasmon_and_onset": "none, as they are those of the mean ε", "lowest_plasmon_eV": 15.61, "interband_onset_eV": null, "reflectance_percent": {"450 nm": 48, "550 nm": 49, "633 nm": 49, "650 nm": 48}, "permittivity_at_633_nm": {"ε1": 7.6, "ε2": 20}, "dip_in_reflectance": {"wavelength_nm": 700, "reflectance_percent": 47}, "interband_ε2": {"0.5 eV": 36, "0.75 eV": 34, "1 eV": 36, "1.25 eV": 22, "1.5 eV": 18, "2 eV": 20, "3 eV": 22, "5 eV": 9.3}, "colour_CIELAB": {"L*": 75, "a*": 0, "b*": 0, "C*": 0}, "sunlight_absorbed_by_an_opaque_piece_percent": 45, "daylight_through_a_10_nm_film_percent": 23, "width_of_hyperbolic_range_eV": 0.0, "absorption_of_a_small_sphere_in_water_um2_per_um3": {"400 to 700 nm": 10, "700 to 1350 nm": 6.2}, "mean_interband_ε2_from_800_to_2500_nm": 29}, "structure": {"cell": {"a": 2.977, "c": 8.978}, "sites": [["V", "1a", 0, 0, 0], ["V", "2g", 0, 0, 0.3364], ["Mn", "2h", 0.5, 0.5, 0.1661], ["Fe", "1d", 0.5, 0.5, 0.5]], "relaxed_in": "r²SCAN", "starting_structure": "a calculated one from the Alexandria database"}, "ground_state": {"method": "r²SCAN", "program": "dft", "energy_above_hull_meV_per_atom": 9, "magnetic_order": "ferrimagnetic"}, "notes_on_the_results": {"notes": ["The free electrons' plasma energy is 4.62 eV (4.6 across c and 4.7 along c). The mean ε₁ first rises through zero at 1.45 eV, but with an ε₂ of 19 that is too damped to count as a plasmon. The lowest zero that is sharp, or has little loss, is the plasmon at 15.61 eV.", "Up to 8 eV, the mean ε₂ of the transitions between bands has local peaks of 24 at 3.2 eV and 5.1 at 7.4 eV. It is already over 1 at 0.3 eV, the lowest energy that is looked at, so no onset is given. A clear window, in which it stays under 1 just above the plasmon, is looked for only where the plasmon lies under 5 eV.", "At 633 nm, depending on the polarisation, it reflects 50% across c and 47% along c, a contrast of 2 points by the unrounded values.", "The absorption of a small sphere of it in water has no strong, clear peak between 0.5 and 5 eV, but rises to 49 μm² per μm³ by 5 eV. The sphere's plasmon needs ε₁ near −3.5 and a small ε₂.", "From 1.40 eV to 1.54 eV, ε₁ is negative for one polarisation and positive for another. But to count as hyperbolic it has to be larger in size than ε₂ in both, and no such range is 0.05 eV wide. Within that stretch it comes nearest at 1.47 eV, where ε is 1.9 + 19i across c and −1.9 + 18i along c."]}, "run_times": {"this_property": ["r²SCAN single point with independent-particle optics (6 atoms, 1,152 k-points, 102 bands, k·p interpolation between the k-points, spin-polarised): 2.5 min on 4 vCPUs (AMD EPYC)."]}}